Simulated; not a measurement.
{"formula": "LaPt", "space_group": "Cmcm", "property": "relaxed structure and ground state", "method": {"name": "r²SCAN", "program": "dft", "spin_orbit_shift_from": {"band gap": "r²SCAN+SOC", "formation energy": "r²SCAN+SOC"}, "in_general": "The crystal is relaxed with density functional theory in a plane-wave PAW code, using r²SCAN, a meta-GGA functional, with spin. DFT starts from a learned potential's guess (PET-MAD or PET-OMat) where that lies near the starting structure, and from the starting structure too where the guess goes far. A few collinear magnetic orders are tried wherever a moment survives, and the relaxation keeps the starting symmetry unless such an order lowers it. All this is at 0 K, for perfectly ordered crystals, without zero-point energy, spin–orbit coupling, a Hubbard U or long-range dispersion forces."}, "values": {"volume_Å3_per_atom": 25.3, "density_g_per_cm3": 10.96, "formation_energy_eV_per_atom": -1.274, "cohesive_energy_eV_per_atom": 6.08, "band_gap_eV": 0.0, "formation_energy_with_spin_orbit_eV_per_atom": -1.235, "band_gap_with_spin_orbit_eV": 0.0, "magnetic_order": "none"}, "structure": {"cell": {"a": 3.987, "b": 11.176, "c": 4.541}, "sites": [["La", "4c", 0, 0.1352, 0.25], ["Pt", "4c", 0, 0.4081, 0.25]], "relaxed_in": "r²SCAN", "starting_structure": "a calculated one from the Materials Project", "before_relaxation": {"space_group": "Cmcm", "cell": {"a": 3.985, "b": 11.166, "c": 4.546}, "sites": [["La", "4c", 0, 0.1356, 0.25], ["Pt", "4c", 0, 0.4088, 0.25]]}}, "notes_on_the_results": {"notes": ["Relaxed LaPt: space group Cmcm, 4 atoms in the primitive cell, 25.30 Å³ per atom, 10.96 g/cm³", "Neighbours: La has 7 Pt (1 at 3.05, 4 at 3.06 and 2 at 3.23 Å) and 8 La (2 at 3.78, 4 at 3.96 and 2 at 3.99 Å). Pt has 7 La (1 at 3.05, 4 at 3.06 and 2 at 3.23 Å) and 2 Pt at 3.06 Å.", "Formation energy: −1.274 eV per atom, from double hcp La (space group P6_3/mmc) and fcc Pt (space group Fm-3m).", "Cohesive energy: 6.08 eV per atom, from free atoms. The elements' own are La 3.93, Pt 5.68. The calculated values leave out spin–orbit coupling, which lowers the cohesive energy of this crystal by 0.34 eV per atom, to 5.74. That estimate combines the change in its formation energy with those in the elements' own cohesive energies.", "Magnetism: no moments. No lower state came from starting with parallel or opposed spins.", "Band gap (r²SCAN): none, so it is a metal. The density of states at the Fermi level, averaged over about 0.1 eV, is 0.74 per eV per atom.", "In r²SCAN it is a metal with spin–orbit coupling and without it. The coupling lowers the density of states at the Fermi level by 0.03 per eV per atom, to 0.71.", "In r²SCAN the coupling raises the formation energy by 0.039 eV per atom, to −1.235."]}, "run_times": {"this_calculation": ["r²SCAN single point, 9 runs: from 4 s (4 atoms, 100 k-points, spin-polarised) to 19 s (8 atoms, 160 k-points, spin-polarised, light settings) on 4 vCPUs (AMD EPYC), summing to 91 s.", "r²SCAN single point, 2 runs (8 atoms, 192 k-points, spin-polarised, light settings): 6 s each on 16 vCPUs (AMD EPYC).", "r²SCAN relaxation (4 atoms, 420 k-points, 5 steps): 9 s on 4 vCPUs (AMD EPYC).", "r²SCAN relaxation (4 atoms, 2,112 k-points, 6 steps): 10 s on 16 vCPUs (AMD EPYC).", "r²SCAN single point with band energies (4 atoms, 480 k-points, bands at 358 k-points): 14 s on 4 vCPUs (AMD EPYC).", "r²SCAN single point with density of states (4 atoms, 1,755 k-points): 6 s on 16 vCPUs (AMD EPYC).", "r²SCAN+SOC single point with density of states (4 atoms, 1,755 k-points): 13 s on 16 vCPUs (AMD EPYC).", "Together these used 19 vCPU-minutes."]}}